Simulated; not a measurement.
{"formula": "Zn2GeO4", "space_group": "Fd-3m", "property": "electronic permittivity and Born charges", "method": {"name": "HSE06 perturbation theory, with the ions held, on the structure from r²SCAN", "program": "dft", "known_error": "In our tests of HSE06 on 19 crystals without moments, the electronic permittivity was typically 2% from the measured one, and at worst 35% too low."}, "notes": ["The indices and the reflectance, at normal incidence, hold well below the gap and above the vibrations, and the polarisability is by Clausius and Mossotti's relation.", "Tensors have x along a and y in the plane of a and b, and a Born tensor is that of the atom at its site's listed position, with a row for each direction of the field.", "The structure's stability wasn't tested in HSE06.", "The remaining notes are on the crystal's structure and ground state.", "The gap of an oxide of Zn, Cd, In or tetravalent Sn in r²SCAN is often half the real one."], "caution": "The crystal's structure or ground state is in some doubt; see the notes after the results.", "values": {"electronic_permittivity": 3.84, "refractive_index": 1.96, "principal_refractive_indices": [1.96, 1.96, 1.96], "birefringence": 0.0, "reflectance_below_the_gap": 0.105, "electronic_polarisability_Å3_per_formula_unit": 8.39, "electronic_permittivity_tensor": [[3.84, 0, 0], [0, 3.84, 0], [0, 0, 3.84]], "born_charges_e": [{"site": "Zn", "mean": 2.45, "tensor": [[2.45, -0.15, -0.15], [-0.15, 2.45, -0.15], [-0.15, -0.15, 2.45]]}, {"site": "Ge", "mean": 3.48}, {"site": "O", "mean": -2.09, "tensor": [[-2.09, -0.37, -0.37], [-0.37, -2.09, -0.37], [-0.37, -0.37, -2.09]]}]}, "measured": ["Measured on Zn2GeO4 (hexagonal, R-3): refractive index 1.769 (at 589 nm, in the basal plane).", "Measured on Zn2GeO4 (R-3): refractive index 1.802 (at 589 nm, greatest principal value).", "Measured on Zn2GeO4 (R-3): refractive index 1.769 (at 589 nm, middle principal value)."], "structure": {"origin_choice": 2, "cell": {"a": 8.329}, "sites": [["Zn", "16c", 0, 0, 0], ["Ge", "8b", 0.375, 0.375, 0.375], ["O", "32e", 0.2514, 0.2514, 0.2514]], "relaxed_in": "r²SCAN", "starting_structure": "a calculated one from the Open Quantum Materials Database"}, "ground_state": {"method": "r²SCAN", "program": "dft", "energy_above_hull_meV_per_atom": 44, "magnetic_order": "none"}, "notes_on_the_results": {"notes": ["The remaining notes are on the crystal's structure and ground state.", "The crystal lies 44 meV per atom above another structure of this formula, one from Alexandria in space group P4_122.", "Another structure of this formula, a measured one (COD 9014631) in space group R-3, lies 36 meV per atom below the crystal."]}, "run_times": {"this_property": ["HSE06 single point (14 atoms, 3×3×3 k-mesh): 9 s on 16 vCPUs (AMD EPYC).", "HSE06 DFPT permittivity and Born charges with their ground state (14 atoms, 3×3×3 k-mesh, further k-points of its own for the field's response): 32 s on 16 vCPUs (AMD EPYC).", "Together these used 11 vCPU-minutes."]}}